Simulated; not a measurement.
{"formula": "Co2Pt9Zn", "space_group": "P4/mmm", "property": "magnetic ground state among collinear orders", "method": {"name": "r²SCAN", "program": "dft", "known_error": "On metals of V to Ni other than oxides and halides in our tests, it told rightly whether a magnet has a net moment or is an antiferromagnet in 82 of 96, made strong magnets' net moments 14% too large on average, and gave moments to 13 of 22 that have no magnetic order. Its competing phases and elements may have used any of our builds. Put on one zero, their energies agreed within 0.13 meV per atom in nine of ten, but about one magnetic run in fifty ended in another state."}, "notes": ["The moments are spins alone, and a site's is that within a sphere whose radius is about 0.4 of its atom's shortest bond.", "A label such as Pt1 counts that element's sites, in the structure's order.", "The values with spin–orbit coupling rest on a further run, with no atom moved and the spins started along c. All the others leave it out.", "Moments that are too large can reverse the polarisation's sign, as they do in iron.", "In our tests r²SCAN made most magnetic metals' net moments too large, a few by over half. A weak moment can be several times too large, and even a large one may not be real."], "caution": "Some of these results are doubtful; see the notes after them.", "values": {"magnetic_order": "ferromagnetic", "kind_of_order_is_decided_in_this_method": true, "net_moment_μB_per_formula_unit": 5.86, "magnetisation_T": 0.39, "site_moments_μB": {"Co": 2.27, "Pt1": 0.05, "Pt2": 0.27, "Pt3": 0.24, "Pt4": 0.15}, "spin_polarisation_at_fermi_level_percent": -1, "with_spin_orbit": {"sizes_of_spin_moments_μB": {"Co": 2.27, "Pt": {"from": 0.03, "to": 0.24}}, "net_spin_moment_μB_per_formula_unit": 5.64}, "without_it_on_the_same_k_points": {"sizes_of_spin_moments_μB": {"Co": 2.28, "Pt": {"from": 0.01, "to": 0.23}}, "net_spin_moment_μB_per_formula_unit": 5.57}, "list_of_orders": [{"order": "parallel spins", "energy_meV_per_magnetic_atom": 0}, {"order": "spins opposed in none of the Co–Co pairs at 3.88 Å, none at 5.49 Å and all at 7.75 Å", "energy_meV_per_magnetic_atom": 7.1}, {"order": "spins opposed in 1/5 of the Co–Co pairs at 3.88 Å, 3/8 at 5.49 Å and none at 7.75 Å", "energy_meV_per_magnetic_atom": 26}, {"order": "spins opposed in 4/5 of the Co–Co pairs at 3.88 Å, half at 5.49 Å and all at 7.75 Å", "energy_meV_per_magnetic_atom": 26}, {"order": "spins opposed in all of the Co–Co pairs at 3.88 Å, none at 5.49 Å and none at 7.75 Å", "energy_meV_per_magnetic_atom": 41}]}, "structure": {"cell": {"a": 3.88, "c": 11.62}, "sites": [["Co", "2g", 0, 0, 0.333], ["Pt", "1c", 0.5, 0.5, 0], ["Pt", "2e", 0, 0.5, 0.5], ["Pt", "2h", 0.5, 0.5, 0.3341], ["Pt", "4i", 0, 0.5, 0.1687], ["Zn", "1a", 0, 0, 0]], "relaxed_in": "r²SCAN", "starting_structure": "a calculated one from the Alexandria database"}, "ground_state": {"method": "r²SCAN", "program": "dft", "energy_above_hull_meV_per_atom": 0}, "notes_on_the_results": {"notes": ["By their coarse meshes of k-points, the list's energies can be several meV off.", "The polarisation is averaged over about 0.1 eV, and is negative since it favours the minority spin.", "This is the lowest state found from 14 collinear starts. The list's distances and energies, per Co, are from rougher runs with fewer k-points, on the structure relaxed from parallel spins. With the two compared states relaxed and with the full k-points, the best other state lies 6.6 meV per Co higher. The list leaves out further states, from +26 up."]}}